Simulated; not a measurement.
{"formula": "SrCu2Al", "space_group": "P6_3/mmc", "property": "relaxed structure and formation energy", "method": {"name": "r²SCAN", "program": "dft", "known_error": "On alloys and other crystals with few anions or none in our tests, it missed measured formation enthalpies by 0.05 eV per atom and volumes by 1.5% on average. Its competing phases and elements may have used any of our builds. Put on one zero, their energies agreed within 0.13 meV per atom in nine of ten, but about one magnetic run in fifty ended in another state."}, "notes": ["A learned potential took the relaxation's first steps, and DFT finished it. No distortion of lower symmetry was looked for, except any that an order of spins or orbitals brings, so the crystal may be unstable against one.", "The hull is built from a list of measured and predicted phases of these elements, in the same method. Most of those were relaxed by a learned potential and then loosely by DFT, which in a few left the potential's cell as it was.", "In our tests the cohesive energies of 22 transition metals missed by 0.4 eV per atom on average, and a compound carries its elements' errors in proportion.", "The states at the Fermi level are averaged over about 0.1 eV.", "The formation energy is relative to fcc Sr (ferromagnetic in r²SCAN, unlike the real metal; the moments lower that metal by about 8 meV per Sr atom), fcc Cu and fcc Al."], "caution": "Some of these results are doubtful; see the notes after them.", "values": {"formation_energy_eV_per_atom": -0.26, "energy_above_hull_meV_per_atom": 0, "cohesive_energy_eV_per_atom": 3.55, "band_gap_eV": 0.0, "states_at_fermi_level_per_eV_per_atom": 0.42, "unenhanced_sommerfeld_coefficient_mJ_per_K2_per_mol_of_atoms": 0.99, "density_g_per_cm3": 4.74, "volume_Å3_per_atom": 21.15, "magnetic_order": "none", "dimensions_of_bonding": 3, "is_polar": false, "nearest_neighbours_Å": {"Cu–Al": 2.48, "Sr–Cu": 3.02}, "neighbours": {"Sr": "8 Cu (2 at 3.02 and 6 at 3.41 Å, the nearest two 180° apart) and 6 Al at 3.64 Å", "Cu": "3 Al at 2.48 Å, 3 Cu at 2.55 Å and 4 Sr (1 at 3.02 and 3 at 3.41 Å)", "Al": "6 Cu at 2.48 Å and 6 Sr at 3.64 Å [distorted icosahedron]"}, "lowest_mixture_of_other_formulas": [{"formula": "SrCu7Al6", "space_group": "Cmcm", "share_of_atoms": 0.583, "formation_energy_eV_per_atom": -0.351, "structure_is_by_analogy": true}, {"formula": "SrCu", "space_group": "P6_3/mmc", "share_of_atoms": 0.417, "formation_energy_eV_per_atom": -0.076, "structure_is_from": "the Materials Project"}], "energy_above_that_mixture_meV_per_atom": -23}, "structure": {"cell": {"a": 4.262, "c": 10.756}, "sites": [["Sr", "2c", "1/3", "2/3", 0.25], ["Cu", "4f", "1/3", "2/3", 0.5308], ["Al", "2a", 0, 0, 0]], "relaxed_in": "r²SCAN", "before_relaxation": {"source": "a calculated one from the Alexandria database", "space_group": "P6_3/mmc", "cell": {"a": 4.295, "c": 10.8}, "sites": [["Sr", "2c", "1/3", "2/3", 0.25], ["Cu", "4f", "1/3", "2/3", 0.5328], ["Al", "2a", 0, 0, 0]]}}, "notes_on_the_results": {"notes": ["Another structure of this formula, one built by analogy with a form of SrCu₂Ga, in space group R-3m, lies 2 meV per atom above the crystal, which counts as a tie, and has nearly the same volume.", "No lower state came from starting with parallel or opposed spins."]}, "run_times": {"relaxation_and_ground_state": ["The learned potential PET-MAD, first guess at the structure, which DFT may not use (8 atoms): 16 s on 4 vCPUs (AMD EPYC).", "r²SCAN single point, 9 runs (8 atoms): from 9 s (256 k-points, light settings) to 20 s (256 k-points, spin-polarised, light settings) on 4 vCPUs (AMD EPYC), summing to 2.3 min.", "r²SCAN single point, 2 runs (16 atoms, 128 k-points, spin-polarised, light settings): 14 to 15 s each on 16 vCPUs (AMD EPYC).", "r²SCAN relaxation (8 atoms, 324 k-points, 5 steps): 11 s on 4 vCPUs (AMD EPYC).", "r²SCAN relaxation (8 atoms, 720 k-points, 4 steps): 8 s on 16 vCPUs (AMD EPYC).", "r²SCAN single point with band energies (8 atoms, 324 k-points, bands at 128 k-points): 22 s on 4 vCPUs (AMD EPYC).", "Together these used 22 vCPU-minutes."]}}